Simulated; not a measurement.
{"formula": "(NH4)(N3)", "space_group": "Pmna", "property": "spin–orbit splittings at the band edges", "method": {"name": "r²SCAN with spin–orbit coupling", "program": "dft", "known_error": "In our tests on 11 semiconductors with no atom heavier than tellurium, r²SCAN's split-off energies were typically 5% under the measured ones (in Carrier and Wei, arXiv:cond-mat/0403409), while its gaps are usually too narrow, and its spin splittings have had only one test against measurement (Sakano et al., arXiv:1205.3005)."}, "notes": ["The bands, and so the gap, were made self-consistent with spin–orbit coupling, with no atom moved.", "The crystal has an inversion, which with time reversal keeps every level twofold, so no band's spins are split.", "Coordinates of k are in the reciprocal axes of the conventional cell.", "The remaining notes are on the crystal's structure and ground state.", "r²SCAN makes azides too stable beside N₂. So an azide can seem stable though the real one would release energy by giving off N₂.", "In a crystal of molecules, the gap in r²SCAN+rVV10 was typically 35 to 45% narrower than by G₀W₀ in our tests."], "structure": {"cell": {"a": 8.833, "b": 3.68, "c": 8.565}, "sites": [["N", "2a", 0, 0, 0], ["N", "2b", 0.5, 0, 0], ["N", "4e", 0.133, 0, 0], ["N", "4g", 0.25, 0.4568, 0.25], ["N", "4h", 0, 0.1017, 0.63], ["H", "8i", 0.1632, 0.3815, 0.708], ["H", "8i", 0.2097, 0.2945, 0.1605]], "relaxed_in": "r²SCAN+rVV10", "starting_structure": "a measured one from the Crystallography Open Database"}, "values": {"r²SCAN_gap_without_the_coupling_eV": 4.6, "r²SCAN_gap_with_the_coupling_eV": 4.6, "valence_top_at": "Γ", "conduction_bottom_at": "zone-boundary point k = (0, 0.5, 0)", "valence_spin_splitting_meV": 0, "valence_spin_splitting_coefficient_α_eV_Å": 0, "conduction_spin_splitting_meV": 0, "conduction_spin_splitting_coefficient_α_eV_Å": 0}, "ground_state": {"method": "r²SCAN+rVV10", "program": "dft", "energy_above_hull_meV_per_atom": 178, "magnetic_order": "none"}, "notes_on_the_results": {"notes": ["Without the coupling, neither edge is a threefold level that lies clear of the other bands, so no split-off energy is given.", "The remaining notes are on the crystal's structure and ground state.", "Its volume ends 5% smaller than in the measured structure from which it began. The calculation leaves out thermal and zero-point expansion."]}, "run_times": {"this_property": ["r²SCAN single point (32 atoms, 32 k-points): 14 s on 4 vCPUs (Intel Xeon).", "r²SCAN single point (32 atoms, 126 k-points): 8 s on 16 vCPUs (Intel Xeon).", "r²SCAN single point with band energies (32 atoms, 32 k-points, bands at 49 k-points): 11 s on 16 vCPUs (Intel Xeon).", "r²SCAN single point with band energies (32 atoms, 32 k-points, bands at 8 k-points): 17 s on 4 vCPUs (Intel Xeon).", "r²SCAN+SOC single point with band energies (32 atoms, 32 k-points, with a search for the band edges over many further k-points): 20 s on 16 vCPUs (Intel Xeon).", "Together these used 12 vCPU-minutes."]}}